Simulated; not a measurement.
{"formula": "Gd2SiCl2", "space_group": "P-3m1", "property": "one free layer's structure and bands, and the energy to peel it off the crystal", "method": {"name": "r²SCAN+rVV10, with HSE06 for the gap that is marked so", "program": "dft", "known_error": "Layers with moments or a Hubbard U are all but untested against measurement, and in our tests of r²SCAN+rVV10 on others its exfoliation energies lay within the wide scatter of measurements for three crystals and 35% under the one measurement for a fourth, the gaps of 11 monolayers were on average a fifth narrower than tunnelling spectra give on a substrate (which itself narrows them), and the ionisation energies of three dichalcogenides were within 0.15 eV of the usual values on a substrate, so that with the narrow gaps their affinities came out 0.4 to 0.6 eV too large, while wide-gap BN's ionisation energy was 1.5 eV too small. Those tests were all without HSE06."}, "notes": ["The gap is called direct or indirect in the zone of the layer's magnetic cell.", "The layer's values leave out spin–orbit coupling.", "The free layer keeps the order of spins that it has within the crystal, and no other was tried.", "The shortest contact between the crystal's layers is Cl–Cl.", "The layer was relaxed with about 14 Å of vacuum between its images, keeping its symmetry, and wasn't tested for distortions or unstable vibrations. Its cell is converged to about 0.3% by its stress, with any steps made between relaxations in fixed cells.", "The space group and the ground state are the bulk crystal's, as are the sizes of the errors in the later notes, though their warnings about the method hold for the layer too.", "The remaining notes are on the crystal's structure and ground state.", "r²SCAN+rVV10 can choose the wrong magnetic order, or give one to a crystal that really has none."], "caution": "Some of these results are doubtful; see the notes after them.", "values": {"exfoliation_energy_meV_per_Å2": 13.7, "exfoliation_energy_meV_per_atom": 40, "layer_band_gap_eV": 0.23, "layer_gap_is_direct": true, "layer_valence_top_at": "Γ", "layer_conduction_bottom_at": "Γ", "layer_band_gap_hse06_eV": 0.4, "layer_ionisation_energy_eV": 4.55, "layer_electron_affinity_eV": 4.32, "layer_magnetic_order": "antiferromagnetic", "layer_thickness_between_outermost_nuclei_Å": 6.43, "layer_strain_when_freed_percent": -0.4, "layer_spacing_in_the_crystal_Å": 9.15, "shortest_contact_between_layers_Å": 3.65}, "structure": {"free_layer": {"layer_group_in_its_standard_setting": "p-3m1", "cell": {"a": 4.084, "b": 7.084, "gamma": 90.0}, "columns": ["element", "x", "y", "height_Å", "moment_within_its_sphere_μB"], "atoms": [["Gd", 0.0, 0.6669, -1.642, -7.03], ["Gd", 0.5, 0.1669, -1.642, 7.03], ["Gd", 0.0, 0.3331, 1.642, 7.03], ["Gd", 0.5, 0.8331, 1.642, -7.03], ["Si", 0.0, 0.0, 0.0, 0.0], ["Si", 0.5, 0.5, 0.0, 0.0], ["Cl", 0.0, 0.3339, -3.214, 0.0], ["Cl", 0.5, 0.8339, -3.214, 0.0], ["Cl", 0.0, 0.6661, 3.214, 0.0], ["Cl", 0.5, 0.1661, 3.214, 0.0]], "relaxed_in": "r²SCAN+rVV10"}, "bulk_crystal": {"cell": {"a": 4.102, "c": 9.154}, "sites": [["Gd", "2d", "1/3", "2/3", 0.1788], ["Si", "1a", 0, 0, 0], ["Cl", "2d", "1/3", "2/3", 0.6517]], "relaxed_in": "r²SCAN+rVV10", "starting_structure": "a calculated one from the Open Quantum Materials Database"}}, "ground_state": {"method": "r²SCAN+rVV10", "program": "dft", "energy_above_hull_meV_per_atom": 10, "magnetic_order": "antiferromagnetic"}, "notes_on_the_results": {"notes": ["Where the edges lie is less sure than the gap, since other valleys may come close.", "In HSE06, by the DFT code, at the same positions and without spin–orbit coupling, the layer's gap is 0.40 eV. The crystal's gap in HSE06 is 0.31 eV.", "The cell given is the layer's magnetic one, with 2 times the area of its chemical cell.", "The remaining notes are on the crystal's structure and ground state.", "In r²SCAN+rVV10, a gap as narrow as this crystal's is often half the real one, or less."]}, "run_times": {"this_property": ["r²SCAN+rVV10 single point, 8 runs (10 atoms, spin-polarised): from 5 s (40 k-points, cell with vacuum) to 18 s (160 k-points) on 16 vCPUs, summing to 80 s.", "r²SCAN+rVV10 relaxation in a fixed cell, 4 runs (10 atoms, 40 k-points, spin-polarised, cell with vacuum): from 8 s to 30 s (both of those: 4 steps) on 16 vCPUs, summing to 58 s.", "r²SCAN+rVV10 single point with band energies, 2 runs (10 atoms, 40 k-points, spin-polarised, cell with vacuum): 12 s (bands at 22 k-points) and 43 s (bands at 83 k-points) on 16 vCPUs.", "HSE06 single point with band energies, 11 runs (10 atoms, spin-polarised): from 26 s (15 k-points, bands at 4 k-points, cell with vacuum) to 3.0 min (15 k-points, bands at 18 k-points, cell with vacuum) on 16 vCPUs, summing to 16 min.", "HSE06 single point with band energies (10 atoms, 15 k-points, bands at 4 k-points, spin-polarised, cell with vacuum): 84 s on 32 vCPUs (Intel Xeon).", "PBEsol+U single point, 4 runs (10 atoms, spin-polarised): from 4 s (8 k-points) to 16 s (6 k-points, cell with vacuum) on 4 vCPUs, summing to 46 s.", "PBEsol+U search for the lowest filling of the orbitals, 2 runs (10 atoms, spin-polarised, light settings): 15 s (6 k-points, cell with vacuum) and 36 s (8 k-points) on 4 vCPUs.", "Together these used 6.0 vCPU-hours."]}}